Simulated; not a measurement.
{"material": "amorphous Hf₀.₈Al₀.₂O₁.₉ on monolayer MoSe₂", "family": "amorphous insulators on monolayer channels", "design": {"channel": "MoSe2", "host": "Hf", "guest": "Al", "share": 0.2, "nitrogen": 0}, "what": "one periodic stack of amorphous Hf₀.₈Al₀.₂O₁.₉ and monolayer MoSe₂, with two interfaces", "formula": "Al8Hf32Mo12H8O80Se24", "method": "A stack is periodic, with one perfect trigonal prismatic sheet of 12 formula units between the two faces of a film of the insulator. The film was melted and quenched alone by the learned potential PET-MAD, with every mass set to 25 u, and four hydrogens on each face, which extra anions balance (two H₂O in an oxide). Restraints kept it within 21 Å, the anions apart, and each hydrogen on an anion near its face. That potential, with D3's dispersion, laid the sheet on the film and set the stack's height. Then r²SCAN+rVV10 relaxed its atoms for up to about eight steps at Γ, and r²SCAN at one other k-point lined up the sheet and the film's middle by the potentials at their atoms. The insulator's edges are medians over 6 cells of the glass alone, which PET-MAD quenched and r²SCAN relaxed. They are from PBE0 with 1/ε∞ of exact exchange, in one snapshot of PET-MAD's zero-point and 300 K vibrations. The sheet is cut from the 2H crystal, as r²SCAN+rVV10 relaxes that. Its edges are the free sheet's in HSE06, each moved as spin–orbit coupling moves r²SCAN's. The code is our DFT code, but for the crystal, the spin–orbit shifts and the glass's ε∞, which are VASP's.", "check_against_measurements": {"summary": "This method failed its check, against 20 barriers for holes by photoemission on MoS₂ and WS₂ of one or more layers. A change of insulator was 1.31 eV off (root mean square), where 0.5 was allowed and predicting no change gives 1.28. The values were 1.0 eV off, and the worst, one each of TiO₂ and ZnO, 2.5 eV. Three changes of channel on silica were 0.95 eV off, against 0.57. Six conduction edges by internal photoemission were from 0.4 eV too low to 1.4 eV too high. These figures are from before hydrogen was tethered to the anions in the melt. The channel's gap, which the barrier for electrons subtracts, is unchecked, as are the density, the permittivity and the bonds.", "properties": {}}, "caveats": ["The barriers rest on the dipoles of the film's faces, which the potential and the assumed amount of hydrogen set, and the standard errors leave that out. The potential feels no long-range field, and nothing keeps a film unpolarised. So a stack's barriers are for the film's middle, between faces whose own can differ by 2 eV. An insulator that is grown on a sheet may meet it quite differently, and its screening of the sheet's gap isn't included.", "A stack has a gap if r²SCAN gives it over 0.3 eV at its one k-point. The others are averaged in, and the mean is unsound if they are the majority.", "By our own rule, a cell is partly crystallised if its cations' strongest Bragg peak is over half a perfect crystal's. Glassy ones have 0.15 to 0.4 of it, and some lie between.", "The hybrid's gaps of these glasses can miss those of real films by about 2 eV either way. Silica's is 9.9 eV against a measured 8.9 (Afanas'ev and Stesmans, 2000).", "The quick quench leaves defects in some films, such as molecules of water, or silicon with under four anions."], "this_stack": {"electron_barrier_ev": 1.931, "hole_barrier_ev": 2.66, "r2scan_gap_at_one_k_point_ev": 1.981}, "mean_of_all_stacks": {"electron_barrier_ev": 1.876, "hole_barrier_ev": 2.715, "percent_with_a_gap": 100.0}, "partly_crystallised": false, "strongest_bragg_peak_of_the_cations": 0.27, "closest_pair_across_without_hydrogen": {"atoms": "Se–O", "angstrom": 2.82}, "hydrogens_on_no_anion": 0, "oxygens_with_two_or_more_hydrogens": 0, "quench_ps": 14.4, "structure_from_learned_potential": {"lattice_angstrom": [[11.46, 0.0, 0.0], [-5.73, 9.924, 0.0], [0.0, 0.0, 22.375]], "sites_fractional": [["Mo", 0.1646, 0.6481, 0.0749], ["Se", 0.8307, 0.3157, 0.0014], ["Se", 0.8281, 0.3121, 0.1489], ["Mo", 0.3297, 0.9795, 0.0733], ["Se", 0.9975, 0.6475, 0.0016], ["Se", 0.9976, 0.6497, 0.1482], ["Mo", 0.1648, 0.1469, 0.0747], ["Se", 0.8288, 0.8119, 0.0001], ["Se", 0.8302, 0.8144, 0.1487], ["Mo", 0.3298, 0.4801, 0.0751], ["Se", 0.9993, 0.1479, 0.0018], ["Se", 0.9961, 0.1457, 0.1484], ["Mo", 0.4953, 0.8117, 0.0728], ["Se", 0.1633, 0.4802, 0.0012], ["Se", 0.1631, 0.4814, 0.1497], ["Mo", 0.4969, 0.3133, 0.0746], ["Se", 0.1626, 0.9802, 0.9994], ["Se", 0.1643, 0.98, 0.1482], ["Mo", 0.6631, 0.6472, 0.0752], ["Se", 0.3309, 0.3142, 0.0008], ["Se", 0.3305, 0.3136, 0.1487], ["Mo", 0.8305, 0.979, 0.0735], ["Se", 0.4961, 0.6446, 0.0002], ["Se", 0.4961, 0.6477, 0.1483], ["Mo", 0.6631, 0.1464, 0.0735], ["Se", 0.3292, 0.8126, 0.9994], ["Se", 0.3318, 0.8153, 0.1479], ["Mo", 0.8304, 0.4812, 0.0756], ["Se", 0.4967, 0.1469, 0.9999], ["Se", 0.4966, 0.1451, 0.1473], ["Mo", 0.9968, 0.8148, 0.0742], ["Se", 0.6645, 0.4817, 0.0018], ["Se", 0.6629, 0.4802, 0.1492], ["Mo", 0.9971, 0.3144, 0.0755], ["Se", 0.6639, 0.9803, 0.9989], ["Se", 0.6623, 0.977, 0.1445], ["O", 0.7468, 0.9638, 0.8094], ["Hf", 0.7326, 0.2949, 0.7127], ["O", 0.6216, 0.3396, 0.8807], ["Hf", 0.7434, 0.1803, 0.4839], ["Al", 0.1302, 0.7895, 0.5632], ["O", 0.8494, 0.3874, 0.4929], ["Hf", 0.0593, 0.4863, 0.3215], ["O", 0.7211, 0.0105, 0.3629], ["O", 0.4379, 0.1461, 0.638], ["O", 0.6699, 0.408, 0.6507], ["Hf", 0.8545, 0.5784, 0.3453], ["Hf", 0.4745, 0.5854, 0.7563], ["O", 0.6347, 0.2074, 0.5506], ["O", 0.4026, 0.7451, 0.445], ["Hf", 0.7781, 0.4177, 0.5723], ["O", 0.172, 0.2866, 0.5577], ["O", 0.2195, 0.5628, 0.6575], ["Hf", 0.3824, 0.7472, 0.6331], ["O", 0.9037, 0.0774, 0.7216], ["O", 0.8246, 0.8552, 0.4228], ["O", 0.9002, 0.5415, 0.8647], ["O", 0.052, 0.039, 0.7978], ["O", 0.6878, 0.0997, 0.6754], ["O", 0.1985, 0.9114, 0.759], ["O", 0.8638, 0.655, 0.4331], ["Hf", 0.0309, 0.5605, 0.4818], ["O", 0.2869, 0.9501, 0.5804], ["O", 0.0358, 0.0786, 0.4541], ["Hf", 0.1258, 0.1775, 0.7263], ["O", 0.642, 0.4674, 0.5254], ["Hf", 0.2761, 0.7864, 0.7828], ["O", 0.2411, 0.5273, 0.351], ["Hf", 0.5803, 0.5714, 0.5801], ["Hf", 0.4574, 0.3108, 0.6771], ["O", 0.5281, 0.7779, 0.7037], ["O", 0.5865, 0.4511, 0.4055], ["O", 0.984, 0.5203, 0.3936], ["Hf", 0.874, 0.1616, 0.6356], ["O", 0.4, 0.1914, 0.3994], ["O", 0.4653, 0.5281, 0.4888], ["Hf", 0.7497, 0.6136, 0.7048], ["O", 0.5577, 0.7755, 0.2876], ["O", 0.0974, 0.2967, 0.7878], ["O", 0.6651, 0.0663, 0.2571], ["O", 0.4664, 0.9105, 0.8019], ["O", 0.0975, 0.6099, 0.7633], ["O", 0.5346, 0.6583, 0.3855], ["O", 0.4176, 0.379, 0.6002], ["Hf", 0.6801, 0.6544, 0.44], ["Al", 0.9386, 0.5175, 0.793], ["Hf", 0.8876, 0.1822, 0.8034], ["O", 0.8113, 0.503, 0.7476], ["O", 0.2031, 0.8109, 0.8598], ["Hf", 0.612, 0.9621, 0.7475], ["Hf", 0.5195, 0.338, 0.329], ["Al", 0.8585, 0.0297, 0.412], ["O", 0.1457, 0.9562, 0.3929], ["O", 0.0129, 0.8734, 0.5407], ["O", 0.4528, 0.4406, 0.8109], ["O", 0.9648, 0.5901, 0.5619], ["Hf", 0.1424, 0.4633, 0.7361], ["Hf", 0.7234, 0.1909, 0.3254], ["O", 0.5064, 0.477, 0.2841], ["O", 0.918, 0.3032, 0.3042], ["O", 0.6765, 0.7379, 0.5224], ["Al", 0.395, 0.833, 0.5086], ["Hf", 0.0628, 0.2587, 0.488], ["O", 0.9125, 0.2274, 0.8872], ["O", 0.5233, 0.8648, 0.5656], ["O", 0.4382, 0.9479, 0.3608], ["O", 0.5593, 0.2804, 0.7489], ["O", 0.6371, 0.1811, 0.4107], ["O", 0.905, 0.206, 0.5468], ["O", 0.0794, 0.8088, 0.6385], ["O", 0.2581, 0.7239, 0.5574], ["O", 0.7482, 0.6688, 0.3287], ["O", 0.3827, 0.1876, 0.5189], ["O", 0.3161, 0.1258, 0.8617], ["Hf", 0.1851, 0.1396, 0.3826], ["O", 0.4434, 0.999, 0.4865], ["Hf", 0.473, 0.2836, 0.8265], ["O", 0.4263, 0.6066, 0.5978], ["O", 0.1003, 0.0471, 0.6556], ["O", 0.9982, 0.0935, 0.3463], ["Al", 0.588, 0.6442, 0.3077], ["Hf", 0.5369, 0.8498, 0.3635], ["O", 0.8505, 0.3351, 0.6373], ["Hf", 0.9424, 0.8769, 0.6211], ["Hf", 0.4495, 0.3442, 0.4731], ["O", 0.7241, 0.3914, 0.3236], ["O", 0.7076, 0.1634, 0.783], ["Hf", 0.8592, 0.8835, 0.7847], ["Al", 0.4434, 0.0996, 0.5578], ["O", 0.2978, 0.2259, 0.3054], ["Hf", 0.1603, 0.9528, 0.8397], ["O", 0.152, 0.4742, 0.477], ["O", 0.6829, 0.6889, 0.7756], ["O", 0.2999, 0.1683, 0.7267], ["O", 0.5537, 0.5361, 0.6851], ["Al", 0.6874, 0.8922, 0.5443], ["Hf", 0.0023, 0.8586, 0.4526], ["Al", 0.456, 0.0686, 0.4139], ["O", 0.7225, 0.9909, 0.4802], ["O", 0.8153, 0.9629, 0.6017], ["O", 0.9256, 0.3648, 0.7606], ["Hf", 0.2639, 0.421, 0.6182], ["O", 0.8941, 0.8121, 0.7109], ["O", 0.1162, 0.7634, 0.479], ["O", 0.9045, 0.2092, 0.4283], ["O", 0.3389, 0.8578, 0.6905], ["O", 0.771, 0.6761, 0.6183], ["O", 0.5373, 0.1816, 0.292], ["O", 0.0695, 0.2947, 0.6667], ["O", 0.2638, 0.3229, 0.4327], ["Hf", 0.2505, 0.9806, 0.6692], ["O", 0.3145, 0.608, 0.7785], ["Hf", 0.3314, 0.5455, 0.4292], ["O", 0.9984, 0.6061, 0.2877], ["O", 0.3026, 0.3963, 0.7073], ["O", 0.941, 0.8163, 0.8505], ["H", 0.2805, 0.2694, 0.2724], ["H", 0.6696, 0.9845, 0.2585], ["H", 0.9754, 0.1195, 0.3092], ["H", 0.4697, 0.0903, 0.2827], ["H", 0.7162, 0.4085, 0.8805], ["H", 0.9633, 0.5659, 0.8972], ["H", 0.9069, 0.7228, 0.8622], ["H", 0.9952, 0.2671, 0.9094]]}, "structure_after_r2scan": {"lattice_angstrom": [[11.46, 0.0, 0.0], [-5.73, 9.924, 0.0], [0.0, 0.0, 22.375]], "sites_fractional": [["Mo", 0.0993, 0.6016, 0.0782], ["Se", 0.7663, 0.2665, 0.0029], ["Se", 0.7641, 0.2688, 0.1517], ["Mo", 0.2664, 0.9335, 0.077], ["Se", 0.9336, 0.6013, 0.0036], ["Se", 0.9303, 0.6006, 0.1509], ["Mo", 0.0995, 0.1007, 0.078], ["Se", 0.764, 0.7662, 0.003], ["Se", 0.7659, 0.7669, 0.1521], ["Mo", 0.2662, 0.4337, 0.0785], ["Se", 0.9321, 0.0999, 0.0046], ["Se", 0.9315, 0.0991, 0.1524], ["Mo", 0.4308, 0.7651, 0.0765], ["Se", 0.0992, 0.4339, 0.0049], ["Se", 0.099, 0.4351, 0.1532], ["Mo", 0.432, 0.2665, 0.0777], ["Se", 0.1006, 0.9356, 0.0026], ["Se", 0.0993, 0.9329, 0.1515], ["Mo", 0.5985, 0.6003, 0.0781], ["Se", 0.2657, 0.2677, 0.0036], ["Se", 0.2659, 0.267, 0.1524], ["Mo", 0.7645, 0.9325, 0.0775], ["Se", 0.4316, 0.5984, 0.0031], ["Se", 0.4324, 0.6012, 0.1524], ["Mo", 0.5994, 0.1005, 0.0771], ["Se", 0.2649, 0.7662, 0.0028], ["Se", 0.2667, 0.7677, 0.152], ["Mo", 0.765, 0.4334, 0.0764], ["Se", 0.4333, 0.1009, 0.0028], ["Se", 0.4327, 0.0992, 0.1515], ["Mo", 0.9322, 0.7681, 0.0768], ["Se", 0.597, 0.4342, 0.0036], ["Se", 0.5999, 0.433, 0.1516], ["Mo", 0.9311, 0.2669, 0.0788], ["Se", 0.5987, 0.9331, 0.0024], ["Se", 0.5954, 0.9306, 0.1498], ["O", 0.7649, 0.9781, 0.8077], ["Hf", 0.7506, 0.3083, 0.7109], ["O", 0.6343, 0.3468, 0.877], ["Hf", 0.7627, 0.1941, 0.4827], ["Al", 0.147, 0.8016, 0.5624], ["O", 0.8709, 0.4013, 0.4925], ["Hf", 0.0824, 0.5035, 0.3199], ["O", 0.7393, 0.0225, 0.3631], ["O", 0.4546, 0.1582, 0.6367], ["O", 0.6863, 0.4207, 0.6482], ["Hf", 0.876, 0.5922, 0.3449], ["Hf", 0.4913, 0.5968, 0.7547], ["O", 0.6532, 0.2208, 0.5493], ["O", 0.4207, 0.7576, 0.4448], ["Hf", 0.7976, 0.433, 0.5708], ["O", 0.1896, 0.2977, 0.5572], ["O", 0.2369, 0.5767, 0.6565], ["Hf", 0.3997, 0.7604, 0.6324], ["O", 0.9213, 0.0934, 0.72], ["O", 0.8446, 0.8687, 0.4227], ["O", 0.9091, 0.5539, 0.8611], ["O", 0.0669, 0.0505, 0.7962], ["O", 0.7052, 0.1136, 0.673], ["O", 0.2158, 0.9249, 0.7584], ["O", 0.8848, 0.6681, 0.4332], ["Hf", 0.0522, 0.5752, 0.481], ["O", 0.3069, 0.9603, 0.5798], ["O", 0.0553, 0.0908, 0.4535], ["Hf", 0.1434, 0.1905, 0.7259], ["O", 0.6616, 0.4828, 0.5242], ["Hf", 0.2938, 0.8001, 0.7827], ["O", 0.2624, 0.5431, 0.3509], ["Hf", 0.5977, 0.5847, 0.579], ["Hf", 0.4756, 0.3232, 0.6752], ["O", 0.5465, 0.7914, 0.7019], ["O", 0.604, 0.4616, 0.4055], ["O", 0.0065, 0.535, 0.3928], ["Hf", 0.8927, 0.176, 0.6346], ["O", 0.4194, 0.203, 0.3987], ["O", 0.4823, 0.5395, 0.4893], ["Hf", 0.7674, 0.6282, 0.7032], ["O", 0.5753, 0.7863, 0.2885], ["O", 0.1137, 0.3099, 0.7865], ["O", 0.7039, 0.0825, 0.2551], ["O", 0.4851, 0.9233, 0.801], ["O", 0.1156, 0.623, 0.7633], ["O", 0.5536, 0.6699, 0.3865], ["O", 0.4348, 0.3921, 0.5988], ["Hf", 0.7007, 0.6657, 0.4395], ["Al", 0.9551, 0.5306, 0.791], ["Hf", 0.9048, 0.1963, 0.8032], ["O", 0.8321, 0.5185, 0.7434], ["O", 0.2213, 0.8248, 0.859], ["Hf", 0.6297, 0.9764, 0.7462], ["Hf", 0.5407, 0.3498, 0.3285], ["Al", 0.8787, 0.043, 0.4109], ["O", 0.1634, 0.9685, 0.3914], ["O", 0.0325, 0.8877, 0.5404], ["O", 0.4695, 0.4514, 0.8084], ["O", 0.9837, 0.606, 0.5607], ["Hf", 0.1595, 0.477, 0.735], ["Hf", 0.745, 0.2034, 0.3237], ["O", 0.5252, 0.4888, 0.2853], ["O", 0.9411, 0.3197, 0.3049], ["O", 0.6933, 0.7512, 0.5214], ["Al", 0.411, 0.8453, 0.5078], ["Hf", 0.0824, 0.2716, 0.4873], ["O", 0.9254, 0.2478, 0.8857], ["O", 0.5403, 0.8783, 0.5648], ["O", 0.46, 0.9616, 0.3591], ["O", 0.5785, 0.2959, 0.7468], ["O", 0.6569, 0.1946, 0.4094], ["O", 0.9241, 0.2188, 0.546], ["O", 0.0977, 0.8224, 0.6379], ["O", 0.2737, 0.7333, 0.5559], ["O", 0.7653, 0.6799, 0.3316], ["O", 0.4012, 0.1996, 0.5185], ["O", 0.3282, 0.1365, 0.8607], ["Hf", 0.2045, 0.1521, 0.381], ["O", 0.4622, 0.0118, 0.485], ["Hf", 0.485, 0.2918, 0.8237], ["O", 0.4443, 0.6206, 0.5973], ["O", 0.1191, 0.0602, 0.6556], ["O", 0.0182, 0.1095, 0.3454], ["Al", 0.6063, 0.6557, 0.3087], ["Hf", 0.5554, 0.8611, 0.3643], ["O", 0.8696, 0.3498, 0.6355], ["Hf", 0.9605, 0.8911, 0.6204], ["Hf", 0.4663, 0.356, 0.4726], ["O", 0.7454, 0.4052, 0.3237], ["O", 0.7243, 0.1763, 0.7805], ["Hf", 0.8742, 0.894, 0.7845], ["Al", 0.462, 0.1113, 0.5567], ["O", 0.318, 0.2377, 0.3047], ["Hf", 0.1743, 0.9632, 0.8393], ["O", 0.1717, 0.4868, 0.4771], ["O", 0.6995, 0.7014, 0.774], ["O", 0.32, 0.1842, 0.727], ["O", 0.5717, 0.5491, 0.6832], ["Al", 0.7045, 0.905, 0.5435], ["Hf", 0.0225, 0.8734, 0.4521], ["Al", 0.4761, 0.0813, 0.4123], ["O", 0.7405, 0.0045, 0.4797], ["O", 0.8329, 0.9754, 0.6009], ["O", 0.9422, 0.3779, 0.7594], ["Hf", 0.2816, 0.4347, 0.617], ["O", 0.9113, 0.8267, 0.7099], ["O", 0.1364, 0.7782, 0.4779], ["O", 0.9242, 0.222, 0.4277], ["O", 0.3579, 0.8718, 0.6903], ["O", 0.7899, 0.6901, 0.6168], ["O", 0.5601, 0.1937, 0.29], ["O", 0.0885, 0.3091, 0.6655], ["O", 0.2823, 0.3351, 0.4314], ["Hf", 0.2685, 0.9927, 0.6688], ["O", 0.333, 0.6218, 0.7767], ["Hf", 0.3507, 0.5578, 0.4291], ["O", 0.0191, 0.622, 0.2871], ["O", 0.3205, 0.4111, 0.7058], ["O", 0.9557, 0.8261, 0.8496], ["H", 0.3008, 0.279, 0.2707], ["H", 0.6972, 0.9954, 0.2578], ["H", 0.9987, 0.1504, 0.312], ["H", 0.491, 0.1035, 0.2796], ["H", 0.7285, 0.4176, 0.8766], ["H", 0.9613, 0.5661, 0.8967], ["H", 0.9225, 0.7323, 0.861], ["H", 0.994, 0.288, 0.9159]]}, "definitions": "The barrier for holes is the channel's valence edge less the insulator's, and that for electrons is the insulator's conduction edge less the channel's. By our own rule, the glass's valence edge passes over one filled level for every 20 anions, which in oxides usually puts it 0.2 to 0.7 eV under the highest, and with nitrogen can put it further. Its conduction edge passes over up to as many empty levels that are spread over fewer than ten atoms.", "run_times": ["r²SCAN and HSE06 on the channel in our DFT code, 2 runs (3 to 12 atoms): 10 to 58 s each on 16 vCPUs (AMD EPYC).", "melt, quench and vibrations of the glass with PET-MAD, 6 runs (116 atoms): 1,861 to 2,797 s each on 4 vCPUs (AMD EPYC).", "r²SCAN relaxation of the glass in our DFT code, 6 runs (116 atoms): 190 to 754 s each on 16 vCPUs (AMD EPYC, Intel Xeon).", "levels of the glass in our DFT code, once with HSE06 and twice with dielectric-dependent PBE0, 6 runs (116 atoms): 586 to 992 s each on 16 vCPUs (AMD EPYC, Intel Xeon).", "melt and quench of the film with PET-MAD, 16 runs (128 atoms): 2,129 to 2,770 s each on 4 vCPUs (AMD EPYC).", "relaxation of the sheet on the film with PET-MAD and D3, 16 runs (164 atoms): 419 to 1,686 s each on 4 vCPUs (AMD EPYC).", "r²SCAN+rVV10 relaxation of the stack in our DFT code, 16 runs (164 atoms): 115 to 272 s each on 16 vCPUs (AMD EPYC)."]}